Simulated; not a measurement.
{"formula": "RbAgSnTe3", "space_group": "P2_1/m", "property": "Bader charges", "method": {"name": "r²SCAN+rVV10, with Bader's analysis of the density", "program": "our DFT code", "known_error": "In our tests on over 100 crystals, our DFT code's and VASP's mean charges of an element differed by 0.01 e in the median, and by about 0.3 e at most, in perchlorates, where our DFT code's match a calculation with all the electrons."}, "notes": ["Sites are numbered by element in the order of the structure's list, and are given only where an element's atoms differ by 0.05 e or more.", "A Bader charge is not an oxidation state: in a salt it's usually smaller, and in an alloy it also counts how the atoms share the space.", "Our own script averages the atoms' charges, and gives any maximum of the density on a bond between two like atoms of a non-metal or metalloid to those atoms.", "Electrons between the atoms, as in an electride, count as an atom's unless the density has a maximum there.", "The values leave out spin–orbit coupling.", "The remaining notes are on the crystal's structure and ground state.", "r²SCAN+rVV10 puts Cu's and Ag's filled d levels too high, so such a compound's gap is typically 0.6 to 1.1 eV too narrow, and can close."], "values": {"mean_charges_e": {"Rb": 0.79, "Ag": 0.08, "Sn": 0.92, "Te": -0.6}, "charges_of_unlike_sites_e": {"Te1": -0.67, "Te2": -0.64, "Te3": -0.49}, "mean_basin_volumes_Å3": {"Rb": 29.1, "Ag": 21.3, "Sn": 21.0, "Te": 43.2}}, "structure": {"cell": {"a": 9.584, "b": 4.386, "c": 10.186, "beta": 107.97}, "sites": [["Rb", "2e", 0.2059, 0.25, 0.2641], ["Ag", "2e", 0.0609, 0.25, 0.5843], ["Sn", "2e", 0.6732, 0.25, 0.1379], ["Te", "2e", 0.1213, 0.25, 0.8758], ["Te", "2e", 0.5392, 0.25, 0.8419], ["Te", "2e", 0.7572, 0.25, 0.439]], "relaxed_in": "r²SCAN+rVV10", "starting_structure": "a calculated one from the Alexandria database"}, "ground_state": {"method": "r²SCAN+rVV10", "program": "our DFT code", "energy_above_hull_meV_per_atom": 48, "magnetic_order": "none"}, "run_times": {"this_property": ["Our DFT code, r²SCAN+rVV10 single point with Bader charges (12 atoms, 240 k-points): 36 s on 16 vCPUs (Intel Xeon)."]}}